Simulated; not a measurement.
{"formula": "CuTiPSe5", "space_group": "P-1", "property": "point defect", "of": {"defect": "Se vacancy", "site": ["Se", "2i", 0.0925, 0.0806, 0.2943]}, "method": {"name": "DD-RSH-CAM supercell at one k-point, with the atoms held where r²SCAN+rVV10 left them after a search in PBEsol, and corrected for its size", "program": "VASP 6.6.1, with our DFT code for the band gap and the permittivities, and pydefect 0.10.1 for the correction", "known_error": "Seven anion vacancies' levels were 0.2 eV from measured ones on average."}, "notes": ["The remaining notes are on the crystal's structure and ground state.", "r²SCAN+rVV10 puts Cu's and Ag's filled d levels too high, so such a compound's gap is typically 0.6 to 1.1 eV too narrow, and can close."], "caution": "Some of these results are doubtful; see the notes after them.", "values": {"host_band_gap_eV": 1.15, "stable_charges": [0], "further_charges_may_be_stable": true, "transition_levels": []}, "structure": {"cell": {"a": 7.29, "b": 7.202, "c": 15.276, "alpha": 78.32, "beta": 89.96, "gamma": 76.75}, "sites": [["Cu", "2i", 0.0355, 0.3471, 0.3714], ["Cu", "2i", 0.447, 0.732, 0.8628], ["Ti", "2i", 0.2256, 0.4997, 0.4998], ["Ti", "2i", 0.2727, 0.5028, 0.9999], ["P", "2i", 0.0649, 0.2148, 0.1554], ["P", "2i", 0.4636, 0.6578, 0.6478], ["Se", "2i", 0.0088, 0.4596, 0.8848], ["Se", "2i", 0.0616, 0.2289, 0.529], ["Se", "2i", 0.0925, 0.0806, 0.2943], ["Se", "2i", 0.1534, 0.8667, 0.9257], ["Se", "2i", 0.2516, 0.5549, 0.3283], ["Se", "2i", 0.275, 0.4438, 0.6717], ["Se", "2i", 0.3191, 0.1395, 0.0716], ["Se", "2i", 0.4122, 0.8996, 0.7113], ["Se", "2i", 0.4393, 0.7597, 0.4997], ["Se", "2i", 0.4754, 0.612, 0.1003]], "relaxed_in": "r²SCAN+rVV10", "starting_structure": "a guess, made by putting other elements into another crystal's structure, and relaxing or resizing it with learned potentials"}, "ground_state": {"method": "r²SCAN+rVV10", "program": "our DFT code", "energy_above_hull_meV_per_atom": 0, "magnetic_order": "none"}, "notes_on_the_results": {"notes": ["Those differ slightly, which adds to the error of any difference between the runs, and can by itself fail a check.", "Charges from +2 to 0 were calculated, in a supercell of 96 atoms whose images lie 11.4 Å apart. There, at one mean-value k-point, away from Γ, VASP relaxed eight defect structures with PBEsol, and then, with r²SCAN+rVV10, the best at each charge that the defect held. A relaxation stops, often at its first step in the second functional, once it is predicted to gain under 4 meV more in the first or 8 meV in the second, and that gain is counted. One that runs out of steps may have up to 50 meV left. The size correction (after Kumagai and Oba) uses a static permittivity of 6.7 to 19.0 by axis, from our DFT code's perturbation theory with r²SCAN. That functional gives this crystal a direct gap of only 0.40 eV, so the permittivity is a rough one, from a coarse k-mesh that avoids the points of high symmetry. Of three sites it is on the one that is lowest at a charge of +2, by 0.42 and 1.41 eV in PBEsol. Its other charges were started only there, and on another site its levels may differ. Of the ten sites that Se has, only three were calculated.", "VASP then ran DD-RSH-CAM on one of the defect's structures and on the perfect cell, with the atoms held. Those are the states that were stable in r²SCAN or might become so, and the hybrid hasn't tested any other charge. The valence-band top is the perfect cell's highest level, moved by r²SCAN's step from its k-point to the true top, and the gap of 1.1 eV is DD-RSH-CAM's by our DFT code. DD-RSH-CAM's share of exact exchange falls from 100% at short range to 11% at long range, which is the inverse of the crystal's electronic permittivity, and is half way between at 0.4 Å. Where a band edge is made of d levels whose shell isn't full, DD-RSH-CAM's gap can be far too wide: by 1 to 3 eV in the monoxides from MnO to NiO (Liu et al., 2020, J. Phys.: Condens. Matter 32, 015502). In our tests it is 0.7 eV too wide in TiO₂, whose shell is empty, and in LiCoO₂, whose cobalt has no moment, it is 6.5 eV where HSE06 gives 4.2. In our tests DD-RSH-CAM gives Cu₂O its measured gap, but makes those of CuCl, CuBr and CuI 0.5 to 0.8 eV too wide.", "The defect is neutral at every Fermi level, with no level found in the gap. No positive state was found to be stable in the gap. No negative state was found to be stable in the gap.", "Counting from the valence-band top, the study from r²SCAN+rVV10's energies, in HSE06's gap of 0.9 eV, has no level in the gap.", "At a charge of 0, its nearest P (at first 2.14 Å away) moves about 0.1 Å inwards, and its nearest Cu (at first 2.41 Å away) moves about 0.35 Å outwards.", "No run was made at a negative charge, since the search stops where PBEsol shows no level of the defect's own for more electrons, so such a state isn't ruled out."]}, "run_times": {"this_property": ["Our DFT code, r²SCAN DFPT permittivity and Born charges with their ground state (32 atoms, 60 k-points, 120-point k-mesh for the density and further k-points of its own for the field's response): 12 min on 32 vCPUs (Intel Xeon).", "Our DFT code, RPA@r²SCAN dielectric matrix at one q-point with its ground state (32 atoms, 2 k-points, 3,186 empty bands, 100 eV screening cutoff): 10 min on 16 vCPUs (Intel Xeon).", "Our DFT code, DD-RSH-CAM single point (32 atoms, 12 k-points): 10 min on 32 vCPUs (Intel Xeon).", "Our DFT code, DD-RSH-CAM's screened stand-in single point with band energies (32 atoms, 12 k-points, bands at 2 k-points): 12 min on 32 vCPUs (Intel Xeon).", "Our DFT code, r²SCAN single point, 2 runs (32 atoms): 12 s (16 k-points) and 31 s (60 k-points) on 16 vCPUs (AMD EPYC).", "Our DFT code, r²SCAN single point with band energies, 3 runs (32 atoms): from 21 s (24 k-points, bands at 4 k-points) to 87 s (36 k-points, bands at 134 k-points) on 16 vCPUs, summing to 2.4 min.", "Our DFT code, HSE06 single point with band energies (32 atoms, 12 k-points, bands at 2 k-points): 5.8 min on 32 vCPUs (Intel Xeon).", "Our DFT code, HSE06 single point (32 atoms, 12 k-points): 4.2 min on 32 vCPUs (Intel Xeon).", "Our DFT code, r²SCAN DFPT permittivity and Born charges with their ground state (32 atoms, 12 k-points): 32 min on 16 vCPUs (AMD EPYC).", "Our DFT code, r²SCAN DFPT Γ-point phonons with their ground state (32 atoms, 12 k-points): 2.6 min on 16 vCPUs (AMD EPYC).", "pydefect, finite-size charge corrections, 5 runs: 2 to 4 s each on 4 vCPUs (AMD EPYC), summing to 14 s.", "Its runs, timed or not, include those on the perfect crystal, and the semilocal search for the defect's structures."]}}